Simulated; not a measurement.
{"formula": "Mg14NiMnO16", "space_group": "P4/mmm", "property": "phonon spectrum", "method": {"name": "harmonic phonons by finite displacements in r²SCAN+U", "program": "The DFT code for the forces and phonopy 4.13 for the interpolation, with our own scripts for the force constants and sums", "known_error": "In our tests of r²SCAN on magnetic insulators, mostly with a U, the highest optical frequency at Γ, without any longitudinal shift, was typically 1% from the measured one and at worst 35% (17 crystals), and the entropy, which lacks the spins' part, up to 22% too low (4)."}, "notes": ["The force constants are from frozen waves at 6 distinct wavevectors, on a superlattice that is at least 8 Å across.", "The LO–TO splitting is from Born charges and ε∞ found by perturbation theory with PBEsol+U, on the crystal as relaxed in PBEsol+U, with a U of 3.9 eV on Mn and 6.2 eV on Ni, so the longitudinal modes and the highest frequency are less sure than the rest.", "The optical frequencies at Γ are without the shift of the longitudinal modes.", "On a superlattice under 10 Å across the displacements may be off by 5% or more, since it has few of the long waves on which they rest.", "The sums over the modes are given whether or not the crystal survives to each temperature, and leave out anharmonicity, thermal expansion and the spins' part.", "But for a few atoms, the crystal's cell is nearly 16 copies of a smaller one.", "The smaller cell's bands and phonon branches are folded into this one's zone, so a gap may be direct, or a state or mode lie at Γ, only by that folding.", "An instability between the calculated wavevectors could be missed, as could a weak one to a uniform strain.", "The Debye temperature is that of a Debye spectrum with the same mean frequency, and can lie far from the usual one, which rests on the sound waves.", "The dispersion's lines are in the reciprocal axes of the conventional cell, and run from Γ up to the wave that doubles the primitive cell. A point with * is interpolated, which is least sure for the lowest branches, and can make a real mode imaginary. At ζ = 0 the longitudinal modes have their shift for that direction. On a superlattice under 10 Å across, a low mode with * can be off by half or more, as one was in our test of HfVGe. Only the lowest and the highest modes are listed, and … stands for the rest.", "The remaining notes are on the crystal's structure and ground state.", "In our tests on oxides, the gap in r²SCAN with a U missed measured ones by 0.5 eV on average, and was about as often too wide as too narrow.", "r²SCAN+U can choose the wrong magnetic order, or give one to a crystal that really has none."], "caution": "The crystal's structure or ground state is in some doubt; see the notes after the results.", "structure": {"cell": {"a": 8.443, "c": 4.223}, "sites": [["Mg", "2e", 0, 0.5, 0.5], ["Mg", "4k", 0.2483, 0.2483, 0.5], ["Mg", "4l", 0.2487, 0, 0], ["Mg", "4n", 0.2476, 0.5, 0], ["Ni", "1b", 0, 0, 0.5], ["Mn", "1d", 0.5, 0.5, 0.5], ["O", "1a", 0, 0, 0], ["O", "1c", 0.5, 0.5, 0], ["O", "2f", 0, 0.5, 0], ["O", "4j", 0.2499, 0.2499, 0], ["O", "4m", 0.2499, 0, 0.5], ["O", "4o", 0.2423, 0.5, 0.5]], "relaxed_in": "r²SCAN+U (U = 2.4 eV on Ni and 1.7 eV on Mn)", "starting_structure": "a calculated one from the Materials Project"}, "values": {"has_imaginary_modes": false, "highest_frequency_cm-1": 696, "optical_frequencies_at_gamma_cm-1": [167, 180, 180, 207, 213, 213, 214, 214, 215, 216, 221, 259, 261, 274, 274, 281, 281, 286, 286, 286, 302, 315, 315, 320, 322, 322, 324, 325, 325, 336, 343, 352, 352, 356, 365, 365, 369, 370, 372, 372, 378, 378, 378, 382, 383, 393, 393, 396, 405, 407, 408, 408, 409, 409, 412, 415, 416, 416, 417, 417, 426, 426, 435, 440, 443, 443, 449, 449, 452, 454, 454, 457, 457, 458, 487, 491, 491, 497, 498, 503, 503, 506, 540, 540, 544, 576, 576, 581, 599, 599, 602, 629, 630], "highest_longitudinal_frequency_at_gamma_cm-1": 684, "frequencies_at_zone_boundary_cm-1": {"X": [113, 113, 113, 114, 160, 169, 200, 201, 208, 210, 210, 216, 235, 241, 251, 256, 265, 266, 268, 269, 283, 285, 299, 301, 304, 306, 309, 313, 315, 318, 341, 341, 342, 345, 352, 354, 359, 360, 369, 370, 371, 384, 387, 388, 388, 388, 390, 394, 395, 400, 400, 402, 403, 406, 408, 408, 412, 412, 413, 415, 418, 419, 421, 421, 426, 430, 433, 433, 443, 446, 449, 451, 458, 461, 467, 475, 476, 478, 479, 500, 514, 516, 524, 526, 527, 530, 535, 536, 553, 566, 602, 609, 622, 633, 671, 684], "M": [133, 133, 144, 147, 152, 154, 170, 170, 202, 202, 238, 238, 246, 247, 252, 253, 268, 268, 283, 283, 284, 288, 290, 291, 293, 299, 299, 299, 300, 304, 307, 307, 354, 354, 361, 361, 365, 374, 377, 377, 378, 378, 388, 388, 391, 393, 393, 396, 397, 397, 398, 400, 404, 404, 404, 410, 410, 411, 412, 417, 417, 419, 421, 428, 428, 432, 433, 435, 435, 436, 438, 444, 448, 448, 472, 478, 478, 490, 490, 504, 506, 518, 518, 526, 530, 530, 547, 547, 555, 557, 566, 574, 659, 659, 672, 696], "Z": [174, 174, 206, 206, 213, 213, 215, 229, 250, 250, 257, 259, 259, 259, 261, 268, 268, 269, 272, 272, 284, 284, 302, 308, 314, 314, 318, 321, 322, 323, 329, 336, 346, 347, 347, 348, 348, 350, 351, 351, 352, 357, 357, 360, 360, 364, 367, 368, 375, 375, 378, 387, 392, 397, 397, 401, 401, 407, 409, 416, 416, 416, 416, 422, 432, 437, 447, 447, 450, 452, 454, 455, 463, 463, 492, 492, 505, 508, 508, 520, 520, 545, 552, 566, 566, 566, 571, 571, 582, 582, 582, 587, 599, 600, 612, 631], "A": [179, 179, 204, 204, 213, 224, 233, 233, 239, 240, 242, 245, 248, 251, 251, 251, 268, 270, 272, 272, 282, 282, 284, 286, 286, 291, 319, 324, 324, 324, 325, 337, 367, 367, 367, 369, 369, 374, 375, 379, 379, 380, 382, 382, 382, 384, 384, 385, 385, 387, 390, 390, 392, 396, 396, 400, 400, 405, 407, 407, 413, 419, 420, 421, 423, 424, 424, 428, 428, 437, 437, 444, 445, 465, 467, 480, 480, 480, 485, 485, 531, 531, 541, 543, 543, 545, 552, 567, 596, 605, 615, 618, 618, 619, 619, 652], "R": [182, 184, 196, 202, 210, 216, 237, 238, 247, 250, 256, 256, 256, 264, 264, 265, 265, 266, 277, 277, 281, 283, 287, 287, 290, 290, 291, 301, 328, 338, 340, 341, 348, 350, 350, 354, 354, 356, 356, 360, 362, 365, 368, 369, 370, 381, 384, 384, 384, 389, 394, 394, 396, 396, 400, 401, 402, 402, 407, 408, 410, 412, 415, 418, 421, 426, 436, 449, 455, 457, 461, 469, 470, 472, 473, 479, 480, 483, 487, 506, 515, 522, 525, 536, 570, 573, 578, 581, 585, 588, 593, 606, 610, 610, 618, 642]}, "dispersion_cm-1": {"(ζ, 0, 0)": {"ζ = 0": [0, 0, 0, 167, 180, 180, 207, 213, 214, 214, 214, 215, 216, 221, 259, 261, 274, 274, 281, "…", 599, 602, 629, 630, 684], "ζ = 1/4*": [59, 59, 86, 156, 157, 183, 196, 211, 211, 214, 215, 224, 225, 242, 248, 250, "…", 604, 615, 632, 653, 685], "ζ = 1/2": [113, 113, 113, 114, 160, 169, 200, 201, 208, 210, 210, 216, 235, 241, 251, 256, "…", 609, 622, 633, 671, 684]}, "(ζ, ζ, 0)": {"ζ = 0": [0, 0, 0, 167, 180, 180, 207, 213, 214, 214, 214, 215, 216, 221, 259, 261, 274, 274, 281, "…", 599, 602, 629, 630, 684], "ζ = 1/4*": [70, 84, 128, 155, 159, 168, 182, 195, 209, 211, 220, 230, 231, 242, 259, "…", 584, 633, 648, 660, 689], "ζ = 1/2": [133, 133, 144, 147, 152, 154, 170, 170, 202, 202, 238, 238, 246, 247, 252, 253, 268, 268, 283, 283, 284, "…", 566, 574, 659, 659, 672, 696]}, "(0, 0, ζ)": {"ζ = 0": [0, 0, 0, 168, 180, 180, 207, 213, 213, 214, 214, 215, 217, 221, 259, 261, 274, 274, 281, 281, 286, 286, 286, "…", 599, 599, 602, 629, 630, 675], "ζ = 1/4*": [113, 113, 167, 190, 193, 193, 215, 215, 223, 226, 226, 228, 248, 258, 265, 265, 270, 270, 274, 275, 275, "…", 599, 600, 600, 625, 627, 660], "ζ = 1/2": [174, 174, 206, 206, 213, 213, 215, 229, 250, 250, 257, 259, 259, 259, 261, 268, 268, 269, 272, 272, 284, 284, "…", 587, 599, 601, 612, 631]}}, "density_of_states": {"bin_width_cm-1": 40, "percent_of_modes": [0, 0, 1, 1, 4, 6, 9, 10, 7, 16, 18, 8, 4, 6, 5, 3, 2, 0]}, "mean_frequency_cm-1": 386, "mean_frequency_by_element_cm-1": {"Mg": 345, "Ni": 229, "Mn": 227, "O": 441}, "debye_temperature_of_the_mean_frequency_K": 740, "widest_gap_cm-1": 0, "zero_point_energy_meV_per_atom": 71.8, "vibrational_free_energy_meV_per_atom": {"50 K": 72, "100 K": 71, "200 K": 67, "298 K": 55, "600 K": -15, "1000 K": -163}, "vibrational_entropy_J_per_K_mol_atoms": {"50 K": 0.2, "100 K": 1.6, "200 K": 7.8, "298 K": 14.3, "600 K": 29.2, "1000 K": 41.4}, "isochoric_heat_capacity_J_per_K_mol_atoms": {"50 K": 0.6, "100 K": 4.5, "200 K": 13.8, "298 K": 18.7, "600 K": 23.1, "1000 K": 24.3}, "isochoric_specific_heat_at_298_K_J_per_g_K": 0.841, "mean_on_site_force_constant_N_per_m": {"Mg": 186, "Ni": 205, "Mn": 195, "O": 194}, "rms_displacement_along_one_axis_at_298_K_Å": {"Mg": 0.064, "Ni": 0.059, "Mn": 0.062, "O": 0.064}, "rms_displacement_along_one_axis_at_0_K_Å": {"Mg": 0.047, "Ni": 0.037, "Mn": 0.039, "O": 0.051}, "rms_displacement_by_axis_at_298_K_Å": {"Mg": {"c": 0.064, "perpendicular to c": 0.064}, "Ni": {"c": 0.058, "perpendicular to c": 0.059}, "Mn": {"c": 0.059, "perpendicular to c": 0.064}, "O": {"c": 0.064, "perpendicular to c": 0.064}}}, "ground_state": {"method": "r²SCAN+U", "program": "dft", "energy_above_hull_meV_per_atom": 9, "magnetic_order": "antiferromagnetic"}, "notes_on_the_results": {"notes": ["The zone's boundary is listed only where a wave doubles the cell. The softest mode there has 45% of its kinetic energy on Mg, 32% on O and 23% on Ni, and moves the atoms mostly along c. Ni moves furthest.", "The spectrum has no gap wider than 6 cm⁻¹.", "The forces are those of its calculated antiferromagnetic order at 0 K.", "The remaining notes are on the crystal's structure and ground state.", "The lowest calculated mixture of competing phases rests on the fitted energy of Ni, with which that metal's compounds are usually off by 0.1 eV for each of its atoms, and seldom by over 0.3. Alloys and other metal-rich compounds of Ni are left out in r²SCAN+U, and one of them might lower the mixture."]}, "run_times": {"this_property": ["r²SCAN+U single point, 79 runs (spin-polarised): from 23 s (64 atoms, 32 k-points) to 93 s (128 atoms, 16 k-points) on 16 vCPUs (AMD EPYC), summing to 84 min.", "PBEsol+U single point, 2 runs (64 atoms, spin-polarised): 10 s (3×3×3 k-mesh) and 34 s (5×5×5 k-mesh) on 16 vCPUs (AMD EPYC).", "PBEsol+U relaxation (64 atoms, 3×3×3 k-mesh, spin-polarised, 5 steps): 19 s on 16 vCPUs (AMD EPYC).", "PBEsol+U single point with band energies, 3 runs (64 atoms, 5×5×5 k-mesh, spin-polarised): from 91 s to 96 s (both of those: bands at 63 k-points) on 16 vCPUs (AMD EPYC), summing to 4.7 min.", "PBEsol+U DFPT permittivity and Born charges with their ground state (64 atoms, 36 k-points, further k-points of its own for the field's response, spin-polarised): 2.0 min on 16 vCPUs (AMD EPYC).", "phonopy, phonon spectrum and thermal properties from given force constants (32 atoms): 9 s on 4 vCPUs (Intel Xeon).", "phonopy, phonon density of states from given force constants (32 atoms): 2 s on 4 vCPUs (Intel Xeon).", "phonopy, phonon dispersion from given force constants (32 atoms): 2 s on 4 vCPUs (Intel Xeon).", "Together these used 25 vCPU-hours."]}}